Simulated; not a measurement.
{"formula": "Ho", "space_group": "P6_3/mmc", "property": "relaxed structure and ground state", "method": {"name": "HSEsol", "program": "our DFT code", "in_general": "The crystal is relaxed with density functional theory in our DFT code, a plane-wave PAW code, using HSEsol, a hybrid of PBEsol with a quarter of exact exchange at short range, with spin. DFT starts from a learned potential's guess (PET-MAD or PET-OMat) where that lies near the starting structure, and from the starting structure too where the guess goes far. A few collinear magnetic orders are tried wherever a moment survives, and the relaxation keeps the starting symmetry unless such an order lowers it. All this is at 0 K, for perfectly ordered crystals, without zero-point energy, spin–orbit coupling, a Hubbard U or long-range dispersion forces. Here r²SCAN relaxes each crystal first and searches its magnetic orders. HSEsol then relaxes it again on a coarser k-mesh, and its energy is corrected to the usual mesh by the change that r²SCAN shows between the two. In HSE06, where we tested it, that leaves an error of about 2 meV per atom in an insulator, and up to 20 in a metal. Where both functionals give a crystal no moments and a gap of over 0.15 eV, and r²SCAN shows that the coarser mesh displaces its structure, that is corrected in the same way.", "caveats": ["In a magnetic alloy or element, HSEsol has several states of the d orbitals, and one of lower symmetry may lie below this one. In our tests in HSE06 one did in four of eight such metals, by 0.04 to 0.21 eV per atom. Opposed spins can themselves lower the symmetry and reach such a state, so the difference between the two orders may be off by as much.", "Holding 4f in the core can leave false steps in formation energy against La and Lu, which keep it in the valence. We haven't measured them in HSEsol. A frozen 4f shell overstates the lanthanides' contraction. In our r²SCAN tests against measured cells, insulators' volumes were typically 2% too large with Pr or Nd and 1 to 2% too small with Dy to Tm, against 0.5% too large with Y, La or Lu.", "HSEsol keeps HSE06's screening length, which HSE06's authors chose partly by its agreement with 13 solids' measured band gaps.", "Our PAW files hold the 4f electrons of Ho in the core, as those of a trivalent ion, so its 4f moments and levels are left out unless a method treats that shell by name."]}, "notes": ["Ho is calculated as trivalent, with its 4f electrons held in the core, so their moment and levels are left out. Its PAW file is pslibrary's, regenerated by Quantum ESPRESSO 7.5's atomic code with an added f projector that was set by agreement with VASP.", "Holding 4f in the core can leave false steps in formation energy against La and Lu, which keep it in the valence. We haven't measured them in HSEsol. A frozen 4f shell overstates the lanthanides' contraction. In our r²SCAN tests against measured cells, insulators' volumes were typically 2% too large with Pr or Nd and 1 to 2% too small with Dy to Tm, against 0.5% too large with Y, La or Lu.", "In a magnetic alloy or element, HSEsol has several states of the d orbitals, and one of lower symmetry may lie below this one. In our tests in HSE06 one did in four of eight such metals, by 0.04 to 0.21 eV per atom. Opposed spins can themselves lower the symmetry and reach such a state, so the difference between the two orders may be off by as much.", "HSEsol began from r²SCAN's result, and ran on a coarser k-mesh. Its energy is corrected to the usual mesh by the change that r²SCAN shows between the two, which in a metal leaves it uncertain by 5 to 20 meV per atom."], "values": {"volume_Å3_per_atom": 31.02, "density_g_per_cm3": 8.83, "formation_energy_eV_per_atom": 0.0, "band_gap_eV": 0.0, "magnetic_order_without_4f_moments": "ferromagnetic", "net_spin_moment_without_4f_moments_μB_per_formula_unit": 0.63, "largest_atomic_spin_moment_without_4f_moments_μB": 0.36}, "structure": {"cell": {"a": 3.554, "c": 5.671}, "sites": [["Ho", "2c", "1/3", "2/3", 0.25]], "relaxed_in": "HSEsol", "starting_structure": "a measured one from the Crystallography Open Database", "before_relaxation": {"space_group": "P6_3/mmc", "cell": {"a": 3.577, "c": 5.616}, "sites": [["Ho", "2c", "1/3", "2/3", 0.25]]}}, "measured": ["Measured at an unlisted temperature: a = 3.577 Å and c = 5.616 Å (Spedding et al., Acta Crystallographica, 1956; COD 9010994). The relaxed volume is 0.3% smaller."], "notes_on_the_results": {"notes": ["Relaxed Ho: space group P6_3/mmc, 2 atoms in the primitive cell, 31.02 Å³ per atom, 8.83 g/cm³", "Neighbours: Ho has 12 Ho (6 at 3.50 and 6 at 3.55 Å) [anticuboctahedron].", "Formation energy: 0.000 eV per atom, from hcp Ho (space group P6_3/mmc, with weak ferromagnetic 5d moments in HSEsol).", "Magnetism: ferromagnetic, with a net moment of 0.63 μB per formula unit (μ₀M = 0.237 T). The moments within atomic spheres, whose radii are about 0.4 of each atom's shortest bond and so grow with it, are Ho 0.36 μB. Ho's 4f moment is left out, since its 4f electrons are held in the core. r²SCAN searched the magnetic orders from seven collinear starts, and its best with opposed spins was then relaxed in HSEsol too. In HSEsol that lies 10.7 meV per Ho above parallel spins, give or take 20 on these k-meshes, which is too little to rank them. In r²SCAN itself, the best order with opposed spins lies 3.7 meV per Ho above parallel spins.", "r²SCAN had relaxed the crystal to 31.69 Å³ per atom.", "Band gap (HSEsol): none, so it is a metal."]}, "run_times": {"this_calculation": ["Our DFT code, r²SCAN single point, 16 runs: from 4 s (2 atoms, 1,152 k-points, light settings) to 35 s (4 atoms, 576 k-points, spin-polarised, light settings) on 4 vCPUs, summing to 3.8 min.", "Our DFT code, r²SCAN single point (4 atoms, 1,800 k-points, spin-polarised): 9 s on 16 vCPUs (AMD EPYC).", "Our DFT code, r²SCAN relaxation, 3 runs (2 atoms, 5 steps): from 6 s (1,764 k-points) to 17 s (1,764 k-points, spin-polarised) on 4 vCPUs, summing to 35 s.", "Our DFT code, r²SCAN relaxation, 5 runs (spin-polarised): from 9 s (4 atoms, 484 k-points, 5 steps) to 26 s (2 atoms, 4,332 k-points, 2 steps) on 16 vCPUs, summing to 80 s.", "Our DFT code, HSEsol single point, 2 runs (spin-polarised): 3.9 min (2 atoms, 968 k-points) and 5.9 min (4 atoms, 484 k-points) on 16 vCPUs (AMD EPYC).", "Our DFT code, HSEsol relaxation, 2 runs (spin-polarised): 8.2 min (2 atoms, 968 k-points, 5 steps) and 24 min (4 atoms, 484 k-points, 4 steps) on 16 vCPUs.", "Together these used 12 vCPU-hours."]}}